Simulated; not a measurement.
{"formula": "CoPtF6", "space_group": "R-3", "property": "infrared spectrum", "method": {"name": "r²SCAN+U (U = 2.3 eV on Co), from the harmonic vibrations at Γ and the Born charges, with those charges from Berry phases, and with the electronic permittivity in HSE06", "program": "dft", "known_error": "In our tests of r²SCAN on 200 measured infrared and Raman lines of 41 crystals, half of the frequencies were within 1.6% and nine in ten within 7%, soft ones worst, but no intensity was compared with a measurement; none of those tests was on a magnet."}, "notes": ["In our tests HSE06's electronic permittivity was 5% below the measured one in MnO, and 7 to 25% below PBEsol+U's in four oxides.", "By symmetry, the optical modes are 3Ag + 3Eg, seen in Raman spectra alone; and 4Au + 4Eu, seen in infrared spectra alone.", "The lines are at their harmonic, transverse frequencies. Stability away from Γ wasn't calculated. Intensities are areas, averaged over directions and for a mole of the formula as it's written. A relative one has the largest as 100, and is null where symmetry forbids the line. Brackets give the direction of the field that is absorbed. Only the main shares of the kinetic energy are given. A line with no motion named may still stretch bonds.", "The values leave out spin–orbit coupling.", "The remaining notes are on the crystal's structure and ground state.", "In our tests on five chlorides and bromides, the gap in r²SCAN with a U was up to 1.5 eV too narrow. We have tested no fluoride, whose gap may be several eV too narrow.", "r²SCAN+U can choose the wrong magnetic order, or give one to a crystal that really has none."], "structure": {"cell": {"a": 4.997, "c": 13.691}, "sites": [["Co", "3a", 0, 0, 0], ["Pt", "3b", 0, 0, 0.5], ["F", "18f", 0.0087, 0.3542, 0.2487]], "relaxed_in": "r²SCAN+U (U = 2.3 eV on Co)", "starting_structure": "a measured one from the Crystallography Open Database"}, "values": {"infrared_active_lines": 8, "strongest_line_cm-1": 564, "its_intensity_km_per_mol": 916, "total_intensity_km_per_mol": 1832, "highest_polar_longitudinal_frequency_cm-1": 642, "lines": [{"frequency_cm-1": 149, "symmetry": "Eg", "relative_intensity": null, "raman_active": true, "kinetic_energy": "F 100%"}, {"frequency_cm-1": 193, "symmetry": "Au (∥ c)", "relative_intensity": 10, "raman_active": false, "kinetic_energy": "Co 65%, F 30%"}, {"frequency_cm-1": 200, "symmetry": "Eu (⊥ c)", "relative_intensity": 7, "raman_active": false, "kinetic_energy": "F 49%, Co 45%"}, {"frequency_cm-1": 226, "symmetry": "Ag", "relative_intensity": null, "raman_active": true, "kinetic_energy": "F 100%"}, {"frequency_cm-1": 226, "symmetry": "Eu (⊥ c)", "relative_intensity": 0, "raman_active": false, "kinetic_energy": "F 62%, Co 19%, Pt 19%"}, {"frequency_cm-1": 251, "symmetry": "Ag", "relative_intensity": null, "raman_active": true, "kinetic_energy": "F 100%"}, {"frequency_cm-1": 254, "symmetry": "Au (∥ c)", "relative_intensity": 1, "raman_active": false, "kinetic_energy": "F 74%, Pt 24%"}, {"frequency_cm-1": 265, "symmetry": "Eg", "relative_intensity": null, "raman_active": true, "kinetic_energy": "F 100%"}, {"frequency_cm-1": 352, "symmetry": "Au (∥ c)", "relative_intensity": 6, "raman_active": false, "kinetic_energy": "F 81%, Co 17%", "motion": "stretches Co–F"}, {"frequency_cm-1": 360, "symmetry": "Eu (⊥ c)", "relative_intensity": 16, "raman_active": false, "kinetic_energy": "F 73%, Co 19%", "motion": "stretches Co–F"}, {"frequency_cm-1": 562, "symmetry": "Au (∥ c)", "relative_intensity": 59, "raman_active": false, "kinetic_energy": "F 84%, Pt 16%", "motion": "stretches Pt–F"}, {"frequency_cm-1": 564, "symmetry": "Eu (⊥ c)", "relative_intensity": 100, "raman_active": false, "kinetic_energy": "F 85%", "motion": "stretches Pt–F"}, {"frequency_cm-1": 568, "symmetry": "Eg", "relative_intensity": null, "raman_active": true, "kinetic_energy": "F 100%", "motion": "stretches Pt–F"}, {"frequency_cm-1": 593, "symmetry": "Ag", "relative_intensity": null, "raman_active": true, "kinetic_energy": "F 100%", "motion": "stretches Pt–F"}]}, "ground_state": {"method": "r²SCAN+U", "program": "dft", "energy_above_hull_meV_per_atom": 0, "magnetic_order": "ferromagnetic"}, "notes_on_the_results": {"notes": ["The Born charges, as means over directions and each element's atoms, are 2.45 for Co, 3.28 for Pt and −0.95 for F."]}, "run_times": {"this_property": ["r²SCAN+U finite-difference Γ-point phonons with their ground state (8 atoms, 196 k-points, spin-polarised): 3.8 min on 16 vCPUs (AMD EPYC).", "r²SCAN+U single point with Berry-phase polarisation (8 atoms, 6×6×6 k-mesh, spin-polarised): 37 s on 4 vCPUs (AMD EPYC).", "r²SCAN+U single point with Berry-phase polarisation, 8 runs (8 atoms, 6×6×6 k-mesh, spin-polarised): 30 to 48 s each on 16 vCPUs (AMD EPYC), summing to 5.3 min.", "HSE06 single point (8 atoms, 50 k-points, spin-polarised): 44 s on 16 vCPUs (AMD EPYC).", "HSE06 DFPT permittivity and Born charges with their ground state (8 atoms, 50 k-points, 72-point k-mesh for the field's response in a reduced basis, 3×3×3 k-mesh for the exact exchange in that response, spin-polarised): 14 min on 32 vCPUs (AMD EPYC).", "Together these used 9.9 vCPU-hours."]}}